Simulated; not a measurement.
{"what": "Decomposition of SiBr3N(CH3)2 in the gas", "formula": "SiC2H6NBr3", "about": "The first step by which one uncharged molecule falls into two, in the gas, which competes with atomic layer deposition. Routes of several steps, chains of radicals, reactions between molecules and those on surfaces weren't searched, and any of them can be far faster. The molecule is a precursor, a co-reactant or a possible by-product of a cycle that deposits a conductor, and may never have been made. Formulas show which atoms are joined, and no multiple bonds.", "method": {"program": "Our DFT code, in Gaussian basis sets, with all electrons and scalar relativity (X2C), but for the values that are marked as in plane waves.", "search": "The learned potential OrbMol-v2 searched each species' shapes, conformers and spins. It also ranked the breaking of every bond outside a ring, and the usual eliminations, in which an atom or group moves through a ring of up to six to another that then leaves. It sought the saddles of up to six with low products. DFT followed the loss of each ligand from a metal, and what the potential found likeliest of the rest. Retro-ene steps, those that break two bonds of a ring, and most within one alkyl group weren't searched.", "structures": "The lowest few forms of each low spin, and the saddles, were relaxed in PBE0-D3(BJ), which also gave the harmonic vibrations. That used x2c-TZVPPall on C and H, and the energies' basis on other atoms.", "energies": "Single points on those structures, each with a search for lower electronic states, in x2c-TZVPPall (quadruple zeta from K on) with added diffuse functions, and with no counterpoise correction. Open shells are unrestricted, and so is a singlet where that lowers it. Each species has the spin that is lowest in ωB97M-V, which is the main method, and a saddle has the molecule's. ωB97M(2) is a double hybrid, which can fail badly for a partly filled d shell.", "CCSD(T)": "On restricted Hartree–Fock orbitals, in x2c-TZVPPall, plus MP2's change on going to x2c-QZVPPall with added diffuse functions. Hf to Hg instead have cc-pwCVTZ-PP and cc-pwCVQZ-PP, with core potentials. The valence is correlated, with any shells just under it. It isn't extrapolated to a complete basis.", "ωB97M-V in PySCF": "A repeat in a second code, PySCF, on the same structures, in def2-TZVPPD, which has core potentials beyond Kr and otherwise no relativity.", "plane_waves": "Four functionals that are used on metals' surfaces are shown for comparison, and enter no rate. They are PAW single points on the same structures and spins, with 10 Å or more between periodic images, and cutoffs centred on 510 or 570 eV. RPBE has no dispersion, and optB88-vdW is close kin to rev-vdW-DF2, so their agreement shows little.", "thermal_terms": "An ideal gas of rigid rotors with unscaled harmonic vibrations, in one conformer. The entropy of modes under about 100 cm⁻¹ is damped by Grimme's formula. All the methods share these terms, and the spin–orbit shift.", "charges_and_bond_orders": "Intrinsic charges come from our DFT code's own form of intrinsic atomic orbitals, and bond orders are Wiberg–Mayer indices in similar orbitals.", "rates": "A channel with a saddle has transition-state theory's rate, with no tunnelling. One without is a rough ceiling, as no path was calculated: the equilibrium constant, times the rate at which its products would rejoin at every collision of hard spheres 5 Å across. That ceiling and kT/h cap every channel. A barrier to rejoining, a change of spin or the need to line up can make the real rate lower by powers of ten. Each is then slowed to 100 Pa of N2 by Lindemann and Hinshelwood's formula, with strong collisions and harmonic states. They're forward rates alone, and an error of 10 kJ/mol changes one 8-fold at 300 °C. The shared entropies' error can be tenfold too, and isn't in the spread."}, "check_against_measurements": "On 36 measured main-group bond enthalpies (nearly all to H, halogens or alkyls, and none of them to Ga or In), ωB97M-V is off by a mean of 10 kJ/mol (3.1%), and passes the marks that were set beforehand. A check on 9 measured activation energies (of β-hydride elimination from alkyls of B, Al and Ga, and of the decay of SiH4, Si2H6 and GeH4) missed its marks, as only 5 gave a saddle in PBE0. With ωB97M-V added for such saddles, 9 of the same cases give one, and ωB97M-V is off by a mean of 10 kJ/mol (6.3%), and most on Si2H6, whose saddle lies under its products. Its changes between like molecules are 83% off, and too few are clear for a verdict. Against 5 measured rates of silanes' and aluminium alkyls' eliminations at high pressure, the rates were off by a mean factor of 18.1 in ωB97M-V, 19.8 in PBE0-D3(BJ) and 86.0 in r²SCAN-D4. As free-energy barriers, in ωB97M-V, 8 differences between them of over 0.2 eV (0.68 on average) were 29% off, and 100% had the right sign. So ωB97M-V missed our pass mark (tenfold, with differences under 50% off and 85% right in sign). No transition metal's rate was checked, nor the slowing at low pressure.", "searched": {"starts_of_the_molecule": 16, "channels_ranked_by_the_learned_potential": 7, "saddles_sought": 1, "saddles_that_it_found": 1}, "channels": [{"reaction": "SiBr3N(CH3)2 → SiBr3NCH3 + CH3", "how": "a covalent bond breaks", "products_less_the_molecule": {"enthalpy_at_298_K_kJ_per_mol": {"ωB97M-V": 363.6, "PBE0-D3(BJ)": 352.1, "r²SCAN-D4": 321.6, "ωB97M(2)": 371.0, "CCSD(T)": 364.5, "ωB97M-V in PySCF": 364.5}, "agreement": "They agree on its sign, and span 49 kJ/mol, or 14% of ωB97M-V's.", "the_same_in_plane_waves": {"rev-vdW-DF2": 349.5, "r²SCAN+rVV10": 324.6, "optB88-vdW": 341.1, "RPBE": 302.4}, "PBE0-D3(BJ)_entropy_at_298_K_and_1_bar_J_per_mol_K": 178}, "ceiling_on_the_forward_rate_at_300_°C": {"log10_per_s_in_100_Pa_of_N2": {"ωB97M-V": -13.8, "PBE0-D3(BJ)": -12.8, "r²SCAN-D4": -10.0, "ωB97M(2)": -14.5, "CCSD(T)": -13.9}, "in_ωB97M-V": {"at_high_pressure": {"log10_per_s": -13.8, "Arrhenius_energy_kJ_per_mol": 364, "log10_of_the_prefactor_per_s": 19.3}, "log10_of_the_share_of_10_Pa_of_this_reactant_that_this_step_alone_would_split_at_equilibrium": -9.9}}}, {"reaction": "SiBr3N(CH3)2 → CH3NCH2 + SiHBr3", "how": "H moves from C to Si through a ring of 4 atoms, and the bond between that Si and N breaks", "products_less_the_molecule": {"enthalpy_at_298_K_kJ_per_mol": {"ωB97M-V": 167.4, "PBE0-D3(BJ)": 174.4, "r²SCAN-D4": 165.9, "ωB97M(2)": 167.9, "CCSD(T)": 164.6, "ωB97M-V in PySCF": 169.6}, "agreement": "They agree on its sign, and span 10 kJ/mol, or 6% of ωB97M-V's.", "the_same_in_plane_waves": {"rev-vdW-DF2": 153.0, "r²SCAN+rVV10": 170.6, "optB88-vdW": 152.3, "RPBE": 111.2}, "PBE0-D3(BJ)_entropy_at_298_K_and_1_bar_J_per_mol_K": 164}, "saddle": {"notes": "It's the lowest of 16 tries with the learned potential, refined in PBE0-D3(BJ). Only the potential's own saddle, which lies close by, was followed downhill to both sides.", "over_the_molecule": {"enthalpy_at_298_K_kJ_per_mol": {"ωB97M-V": 309.3, "PBE0-D3(BJ)": 298.0, "r²SCAN-D4": 289.5, "ωB97M(2)": 313.6, "CCSD(T)": 311.7, "ωB97M-V in PySCF": 309.1}, "agreement": "They agree on its sign, and span 24 kJ/mol, or 8% of ωB97M-V's.", "the_same_in_plane_waves": {"rev-vdW-DF2": 271.2, "r²SCAN+rVV10": 289.2, "optB88-vdW": 273.2, "RPBE": 273.3}, "PBE0-D3(BJ)_entropy_at_298_K_and_1_bar_J_per_mol_K": -2}, "in_PBE0-D3(BJ)": {"imaginary_wavenumber_cm⁻¹": 829, "breaking": [{"bond": "C–H", "length_Å": 1.824, "PBE0_order": 0.23}, {"bond": "Si–N", "length_Å": 1.812, "PBE0_order": 0.61}], "forming": [{"bond": "Si–H", "length_Å": 1.626, "PBE0_order": 0.52}], "atoms_Å": "C 0.000 0.000 0.000; H 0.971 -0.369 -0.338; H 0.161 0.765 0.760; H -0.569 -0.815 0.449; N -0.717 0.568 -1.118; C -0.248 0.596 -2.346; H 0.668 0.052 -2.591; H -1.866 0.019 -2.959; H -0.551 1.373 -3.037; Si -2.480 0.395 -1.501; Br -3.250 0.910 0.599; Br -2.962 -1.797 -1.414; Br -3.544 2.079 -2.560"}}, "forward_rate_at_300_°C": {"log10_per_s_in_100_Pa_of_N2": {"ωB97M-V": -15.3, "PBE0-D3(BJ)": -14.2, "r²SCAN-D4": -13.5, "ωB97M(2)": -15.7, "CCSD(T)": -15.5}, "in_ωB97M-V": {"at_high_pressure": {"log10_per_s": -15.3, "Arrhenius_energy_kJ_per_mol": 313, "log10_of_the_prefactor_per_s": 13.3}, "log10_of_the_share_of_10_Pa_of_this_reactant_that_this_step_alone_would_split_at_equilibrium": -1.2}}}, {"reaction": "SiBr3N(CH3)2 → SiBr2N(CH3)2 + Br", "how": "a covalent bond breaks", "products_less_the_molecule": {"enthalpy_at_298_K_kJ_per_mol": {"ωB97M-V": 373.4, "PBE0-D3(BJ)": 365.5, "r²SCAN-D4": 361.3, "ωB97M(2)": 380.6, "CCSD(T)": 377.8, "ωB97M-V in PySCF": 377.9}, "agreement": "They agree on its sign, and span 19 kJ/mol, or 5% of ωB97M-V's.", "the_same_in_plane_waves": {"rev-vdW-DF2": 353.3, "r²SCAN+rVV10": 365.0, "optB88-vdW": 350.0, "RPBE": 322.2}, "spin–orbit_shift_within_those_kJ_per_mol (only degenerate radicals' and atoms' first-order lowering)": -15.4, "PBE0-D3(BJ)_entropy_at_298_K_and_1_bar_J_per_mol_K": 142}, "ceiling_on_the_forward_rate_at_300_°C": {"log10_per_s_in_100_Pa_of_N2": {"ωB97M-V": -16.8, "PBE0-D3(BJ)": -16.1, "r²SCAN-D4": -15.7, "ωB97M(2)": -17.5, "CCSD(T)": -17.2}, "in_ωB97M-V": {"at_high_pressure": {"log10_per_s": -16.8, "Arrhenius_energy_kJ_per_mol": 373, "log10_of_the_prefactor_per_s": 17.2}, "log10_of_the_share_of_10_Pa_of_this_reactant_that_this_step_alone_would_split_at_equilibrium": -11.2}}}], "these_channels_together": {"conditions": "10 Pa of the vapour in 100 Pa of N2. In ωB97M-V at 300 °C the fastest is SiBr3N(CH3)2 → SiBr3NCH3 + CH3, which has only a ceiling. It's for single molecules, with no oligomer counted.", "fastest_of_them_at_300_°C": "the same in every method", "log10_of_the_ceiling_on_the_forward_rate_per_s": {"100 °C": {"ωB97M-V": -30.5, "PBE0-D3(BJ)": -28.9, "r²SCAN-D4": -25.7, "ωB97M(2)": -31.1, "CCSD(T)": -30.8}, "200 °C": {"ωB97M-V": -20.7, "PBE0-D3(BJ)": -19.4, "r²SCAN-D4": -16.2, "ωB97M(2)": -21.4, "CCSD(T)": -20.8}, "300 °C": {"ωB97M-V": -13.8, "PBE0-D3(BJ)": -12.7, "r²SCAN-D4": -10.0, "ωB97M(2)": -14.4, "CCSD(T)": -13.9}, "400 °C": {"ωB97M-V": -8.9, "PBE0-D3(BJ)": -8.0, "r²SCAN-D4": -5.6, "ωB97M(2)": -9.4, "CCSD(T)": -9.0}}, "spread_across_methods_in_powers_of_ten": {"100 °C": 5.5, "200 °C": 5.2, "300 °C": 4.5, "400 °C": 3.8}, "°C_at_which_the_ceiling_on_the_forward_rate_reaches_0.01_per_s": {"ωB97M-V": 620, "PBE0-D3(BJ)": 590, "r²SCAN-D4": 515, "ωB97M(2)": 635, "CCSD(T)": 620}, "°C_at_which_SiBr3N(CH3)2 → SiBr3NCH3 + CH3_alone_would_split_1%_of_10_Pa_of_its_reactant_at_equilibrium": {"ωB97M-V": "over 800", "PBE0-D3(BJ)": 780, "r²SCAN-D4": 690, "ωB97M(2)": "over 800", "CCSD(T)": "over 800"}}, "species": [{"species": "SiBr3N(CH3)2", "spin_in_ωB97M-V": "singlet", "in_PBE0-D3(BJ)": {"bond_lengths_Å": {"C–H": [1.09, 1.1], "C–N": [1.45], "Si–N": [1.69], "Si–Br": [2.2, 2.22]}, "dipole_moment_D": 2.44, "highest_filled_level_eV": -7.19, "orbital_gap_eV": 6.29, "zero_point_energy_kJ_per_mol": 228.9, "entropy_at_298_K_J_per_mol_K": 444, "atoms_Å": "C 0.000 0.000 0.000; H 0.495 -0.957 -0.205; H 0.772 0.767 0.108; H -0.529 -0.082 0.948; N -0.907 0.372 -1.067; C -0.238 0.541 -2.341; H 0.244 -0.388 -2.671; H -0.941 0.856 -3.110; H 0.532 1.312 -2.251; Si -2.555 0.006 -0.986; Br -3.315 0.405 1.042; Br -3.011 -2.117 -1.451; Br -3.670 1.237 -2.434"}}, {"species": "Br", "spin_in_ωB97M-V": "doublet"}, {"species": "SiBr2N(CH3)2", "spin_in_ωB97M-V": "doublet", "in_PBE0-D3(BJ)": {"bond_lengths_Å": {"C–H": [1.09, 1.1], "C–N": [1.45], "Si–N": [1.71], "Si–Br": [2.24]}, "atoms_Å": "C 0.000 0.000 0.000; H 0.060 -0.771 -0.776; H 0.765 0.754 -0.210; H -0.974 0.482 -0.063; N 0.215 -0.563 1.316; C 1.489 -1.235 1.446; H 2.303 -0.521 1.281; H 1.590 -2.041 0.711; H 1.606 -1.656 2.443; Si -1.051 -0.748 2.451; Br -2.392 1.046 2.326; Br -0.162 -0.876 4.503"}}, {"species": "CH3", "spin_in_ωB97M-V": "doublet", "in_PBE0-D3(BJ)": {"bond_lengths_Å": {"C–H": [1.08]}, "atoms_Å": "C 0.000 0.000 0.000; H 0.208 0.568 0.894; H -0.318 -1.029 0.076; H 0.110 0.460 -0.970"}}, {"species": "SiBr3NCH3", "spin_in_ωB97M-V": "doublet", "in_PBE0-D3(BJ)": {"bond_lengths_Å": {"C–H": [1.09, 1.1], "C–N": [1.42], "Si–N": [1.71], "Si–Br": [2.19, 2.2, 2.21]}, "atoms_Å": "C 0.000 0.000 0.000; H 0.527 -0.928 0.276; H -0.902 -0.310 -0.541; H 0.673 0.553 -0.659; N -0.243 0.726 1.191; Si -1.593 0.505 2.221; Br -2.422 2.489 2.647; Br -3.192 -0.769 1.375; Br -0.828 -0.431 4.055"}}, {"species": "SiHBr3", "spin_in_ωB97M-V": "singlet", "in_PBE0-D3(BJ)": {"bond_lengths_Å": {"Si–Br": [2.2], "Si–H": [1.47]}, "atoms_Å": "Br 0.000 0.000 0.000; Si -1.782 -0.767 1.029; H -1.557 -0.714 2.481; Br -2.153 -2.850 0.438; Br -3.524 0.475 0.530"}}, {"species": "CH3NCH2", "spin_in_ωB97M-V": "singlet", "in_PBE0-D3(BJ)": {"bond_lengths_Å": {"C–H": [1.09, 1.1], "C–N": [1.26, 1.44]}, "atoms_Å": "C 0.000 0.000 0.000; H 0.490 0.944 -0.275; H -1.029 0.052 0.350; N 0.572 -1.117 -0.072; C 1.933 -1.149 -0.540; H 2.561 -1.608 0.227; H 1.991 -1.792 -1.421; H 2.336 -0.158 -0.790"}}], "relaxed_again_in_plane_waves": {"method": "From the same search, relaxed in rev-vdW-DF2 with the spin held, and with vibrations by finite differences. Its entropy is harmonic, at 1 bar, with softer modes raised to 50 cm⁻¹.", "species": [{"species": "SiBr3N(CH3)2", "in_rev-vdW-DF2": {"spin": "singlet", "entropy_at_298_K_J_per_mol_K": 457, "wavenumbers_cm⁻¹_(imaginary_as_negative)": "29 66 92 107 139 146 188 194 255 283 291 392 454 499 690 979 1055 1083 1128 1145 1273 1399 1425 1432 1443 1449 1471 2895 2898 2952 2959 3036 3037"}}]}, "run_times": ["search over shapes, conformers and spins, with the learned potential OrbMol-v2, 6 runs (4 to 13 atoms): 14 to 42 s each on 4 vCPUs (AMD EPYC, Intel Xeon).", "rev-vdW-DF2 relaxations and vibrations in plane waves, in our DFT code (13 atoms): 750 s on 8 vCPUs (AMD EPYC).", "single points in four functionals in plane waves, in our DFT code, 9 runs (1 to 13 atoms): 67 to 257 s each on 8 vCPUs (AMD EPYC).", "PBE0-D3(BJ) relaxations and vibrations, in our DFT code, 3 runs (9 to 13 atoms): 155 to 497 s each on 8 vCPUs (AMD EPYC).", "single points in four functionals, with PBE0's charges and bond orders, in our DFT code, 4 runs (9 to 13 atoms): 81 to 152 s each on 8 vCPUs (AMD EPYC).", "survey of the ways to fall apart, with the learned potential OrbMol-v2 (13 atoms): 41 s on 4 vCPUs (AMD EPYC).", "CCSD(T) in a triple-zeta basis, and MP2 in a quadruple-zeta one, in our DFT code, 4 runs (9 to 13 atoms): 251 to 916 s each on 16 vCPUs (AMD EPYC).", "PBE0-D3(BJ) relaxations and vibrations, in our DFT code, 4 runs (1 to 8 atoms): 6 to 205 s each on 4 vCPUs (AMD EPYC).", "single points in four functionals, with PBE0's charges and bond orders, in our DFT code, 4 runs (1 to 8 atoms): 5 to 49 s each on 4 vCPUs (AMD EPYC).", "CCSD(T) in a triple-zeta basis, and MP2 in a quadruple-zeta one, in our DFT code, 2 runs (1 to 4 atoms): 4 s each on 4 vCPUs (AMD EPYC).", "search for a saddle point, with the learned potential OrbMol-v2 (13 atoms): 143 s on 4 vCPUs (Intel Xeon).", "CCSD(T) in a triple-zeta basis, and MP2 in a quadruple-zeta one, in our DFT code, 2 runs (5 to 8 atoms): 12 to 32 s each on 8 vCPUs (AMD EPYC).", "PBE0-D3(BJ) saddle search and vibrations, in our DFT code (13 atoms): 204 s on 8 vCPUs (AMD EPYC)."]}